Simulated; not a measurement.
{"fragment": "BH2", "formula": "BH2", "covered_by": "I*, 7 in the cell, or 6.2 a nm²", "face": "Mo(110)", "about": "Part of a network of reactions for the thermal atomic layer deposition of Mo on itself. The slab was cut from the crystal at rev-vdW-DF2's lattice (a = 3.149 Å), and is 6.7 Å thick, with its lowest 50% of atoms held. In rev-vdW-DF2's tests of this slab with Cl, CO and an adatom, a finer k-mesh than the energies' moved an energy of adsorption by up to 0.03 eV (1.5%), a wider cell (where the site was the same) by 0.02 eV (0.8%), and more held layers by 0.02 eV (0.9%), where the percentages are of those energies' mean size. ", "method": "Plane-wave PAW DFT in our DFT code. rev-vdW-DF2 made the structures and vibrations, from starts that learned potentials proposed, and r²SCAN+rVV10, optB88-vdW and RPBE are single points on those structures. optB88-vdW is close kin to rev-vdW-DF2, so their agreement shows little. RPBE has no dispersion, so it binds large fragments too weakly, to the slab and to each other. A star marks what is adsorbed. Energies are electronic, with no zero-point energy unless they say so. PET-MAD ran with D3 dispersion. The slab is Mo64, with its lowest 32 atoms held, in a cell of 1.12 nm² by 22.5 Å, with a dipole correction. Its k-mesh is 2×2 shifted for structures and 3×3 for energies, which are extrapolated from a Gaussian smearing of 0.2 eV. Each energy had a search for lower electronic states. rev-vdW-DF2's also tested for a magnet, and the other methods have spin only where it found one. In a bond or a structure the slab's atoms are marked (s) and the layer's (l), and z is from the slab's highest atom under the layer alone. Atoms count as bonded within 1.22 times the sum of their covalent radii plus 0.1 Å, and hollows of different stacking aren't told apart. Wavenumbers are with the slab held still, so by the reduced mass the stretch of a bond to one of its atoms is too low, by up to about half where that atom is much the lighter. The layer is held still too, so the stretch of a heavy atom's bond to one of its light atoms can be several times too low. The layer's copies are spectators, and whatever the equation names is added to them. Every structure has that same count, which stay whole on the slab but are arranged anew, and its energy is taken against the layer alone, as its own search arranged it, which needn't be the lowest way. What is added can squeeze the spectators into the rest of a small cell, which can cost more than on a wide face at this coverage. Only a metal atom that is added, bare or in a complex, may bond to spectators, and not if one of its ligands is their like. Any other bond to one counts as another species, and so as another step. Whether such a layer would form, or last at a process's temperature, isn't tested here.", "the_layer_alone_in_rev-vdW-DF2": {"copies_by_their_bonds": {"I to 3 Mo": 6, "I to 4 Mo": 1}}, "known_errors": ["Against 9 binding energies of H, O and small molecules on Ru, Rh and Ir, derived from measurements, the mean absolute error was 0.33 eV (29% of the mean size) in rev-vdW-DF2, 0.49 (43%) in r²SCAN+rVV10, 0.33 (29%) in optB88-vdW and 0.29 (25%) in RPBE. In rev-vdW-DF2, all of them were too strong. RPBE's error is mostly that of NH₃ and two alkanes, which it binds too weakly or not at all. In rev-vdW-DF2, 7 differences between them of over 0.2 eV (0.61 on average) were 25% off, and 100% had the right sign. So rev-vdW-DF2 missed our pass mark (0.2 eV and 25%, with differences under 50% off and 85% right in sign). Trends between faces are barely tested. No measured case had a halogen, a precursor or a large ligand, or was on Mo or a compound.", "That check is of clean faces. Among spectators only two values were checked, water's binding among O on Ru and CO's barrier to burning among O on Rh (with 0.44 of a layer, against the measured 0.5), and the mean absolute error was 0.18 eV (20% of the mean size) in rev-vdW-DF2, 0.33 (37%) in r²SCAN+rVV10, 0.18 (21%) in optB88-vdW and 0.27 (30%) in RPBE. These are too few for a pass.", "A lower arrangement may exist. A fragment that is no step's reactant has seldom had such a start.", "Of 161 random states and tops on covered faces, a search twice as long from another seed found one lower by over 0.1 eV for 29 (18%), by 1.12 eV at most, and only a higher one for 25. It found one for 1 of the 2 that had none.", "In 14 random cases with no spin in the narrower cells, VASP's r²SCAN+rVV10 gave the saddles' heights over their two ends within 0.008 eV of this program's on average (1.0% of their mean size), and 0.04 eV at worst."], "search": "The learned potential PET-MAD relaxed 72 starts, and then 32 changes to the lowest. Some were set aside, as it bonded to a spectator (21 starts); a spectator rose out of contact with the slab (1 start). Another learned potential relaxed the lowest again. DFT relaxed 3 of the proposed structures.", "reaction": "BH3(g) → BH2* + 0.5 H2(g)", "its_energy_eV": {"covered": {"rev-vdW-DF2": -1.77, "r²SCAN+rVV10": -1.85, "optB88-vdW": -1.61, "RPBE": -1.17, "range": "0.68 eV, 43% of their mean size (0.24 eV without RPBE)", "signs": "agree"}, "clean": {"rev-vdW-DF2": -2.46, "r²SCAN+rVV10": -2.66, "optB88-vdW": -2.31, "RPBE": -2.05}}, "rise_from_the_clean_face_eV": {"rev-vdW-DF2": 0.7, "r²SCAN+rVV10": 0.81, "optB88-vdW": 0.7, "RPBE": 0.88, "range": "0.18 eV, 23% of their mean size (0.11 eV without RPBE)", "signs": "agree"}, "in_rev-vdW-DF2": {"bonded": "B to 3 Mo; H to 1 Mo", "bonded_on_the_clean_face": "B to 4 Mo; H to 1 Mo (×2)", "bonds_to_the_slab_Å": {"B1–Mo(s)": [2.19, 2.37, 2.37], "H3–Mo(s)": [1.86]}, "own_bonds_Å": {"B1–H2": 1.2, "B1–H3": 1.31}, "bader_charge_e": -0.6, "bader_charges_e": {"B1": 0.47, "H2": -0.58, "H3": -0.49}, "work_function_eV": {"the_layer_alone": 4.12, "with_it": 4.14}, "wavenumbers_cm-1": "254 259 500 503 644 676 1427 1783 2530", "to_the_nearest_spectators_Å": ["H3–I(l) 3.43", "H3–I(l) 3.43", "B1–I(l) 3.50"], "structure_Å": "B1 0.00 0.00 1.50; H2 -0.41 0.29 2.59; H3 1.05 -0.74 1.72; Mo(s) -1.54 -0.86 -0.09; Mo(s) 1.20 -0.85 -0.13; Mo(s) 0.30 1.74 -0.09; I(l) 0.34 -4.06 2.26; I(l) 3.94 1.03 2.26; I(l) 0.37 3.41 2.20"}, "run_times": ["a search for a fragment's layers with the learned potential PET-MAD (74 atoms): 528 s on 16 vCPUs (AMD EPYC).", "anneals by molecular dynamics, and relaxations with a learned potential, and not DFT (71 atoms): 73 s on one shared H100.", "relaxations with a learned potential, and not DFT, 2 runs (71 to 74 atoms): 1 s each on one shared H100.", "rev-vdW-DF2 relaxation of a slab in our DFT code, 8 runs (71 to 74 atoms): 49 to 239 s each on 16 vCPUs (AMD EPYC, Intel Xeon).", "rev-vdW-DF2 single point on a slab in our DFT code, with a search for lower electronic states, 3 runs (71 to 74 atoms): 50 to 302 s each on 16 vCPUs (AMD EPYC, Intel Xeon).", "a search for a fragment's poses with the learned potential PET-MAD (67 atoms): 129 s on 16 vCPUs (AMD EPYC).", "a search for a fragment's poses among spectators with the learned potential PET-MAD (74 atoms): 161 s on 16 vCPUs (AMD EPYC).", "r²SCAN+rVV10 single point on a slab in our DFT code, with a search for lower electronic states, 2 runs (71 to 74 atoms): 153 to 641 s each on 16 vCPUs (AMD EPYC, Intel Xeon).", "optB88-vdW single point on a slab in our DFT code, with a search for lower electronic states, 2 runs (71 to 74 atoms): 46 to 68 s each on 16 vCPUs (AMD EPYC).", "RPBE single point on a slab in our DFT code, with a search for lower electronic states, 2 runs (71 to 74 atoms): 42 to 67 s each on 16 vCPUs (AMD EPYC).", "rev-vdW-DF2 force constants of an adsorbate by finite differences in our DFT code (74 atoms): 219 s on 16 vCPUs (AMD EPYC)."]}